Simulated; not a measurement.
{"formula": "Zn2P2O7", "space_group": "P-1", "property": "relaxed structure and formation energy", "method": {"name": "r²SCAN", "program": "dft", "known_error": "On oxides and halides in our tests, it missed measured formation enthalpies by 0.07 eV per atom and volumes by 1% on average. Its competing phases and elements may have used any of our builds. Put on one zero, their energies agreed within 0.13 meV per atom in nine of ten, but about one magnetic run in fifty ended in another state."}, "notes": ["The hull is built from a list of measured and predicted phases of these elements, in the same method. Most of those were relaxed by a learned potential and then loosely by DFT, which in a few left the potential's cell as it was.", "A label such as O1 counts that element's sites, in the structure's order.", "The formation energy is relative to hcp Zn, black P (measured enthalpies usually start from red P or else from white P, which lies higher) and O₂ molecules.", "The gap in r²SCAN is typically 20 to 30% too narrow, by our tests."], "caution": "Some of these results are doubtful; see the notes after them.", "values": {"formation_energy_eV_per_atom": -2.18, "energy_above_hull_meV_per_atom": 8, "cohesive_energy_eV_per_atom": 4.87, "band_gap_eV": 4.64, "gap_is_direct": false, "least_direct_gap_eV": 5.16, "density_g_per_cm3": 4.16, "volume_Å3_per_atom": 11.05, "magnetic_order": "none", "dimensions_of_bonding": 3, "is_polar": false, "nearest_neighbours_Å": {"P–O": 1.51, "Zn–O": 1.93}, "neighbours": {"Zn": "5 O at 1.93 to 2.12 Å", "P": "4 O (1 at 1.51, 2 at 1.53 and 1 at 1.58 Å)", "O1": "2 P at 1.58 Å (180° apart)", "O2": "1 P at 1.53 Å and 2 Zn at 2.00 and 2.12 Å", "O3": "1 P at 1.53 Å and 2 Zn at 2.08 and 2.10 Å", "O4": "1 P at 1.51 Å and 1 Zn at 1.93 Å (P–O–Zn 133°)"}, "shortest_distances_of_other_pairs_Å": {"Zn–Zn": 3.16}, "lowest_mixture_of_other_formulas": [{"formula": "Zn3(PO4)2", "space_group": "C2/c", "share_of_atoms": 0.591, "formation_energy_eV_per_atom": -2.133, "structure_is_from": "the Materials Project"}, {"formula": "ZnP2O6", "space_group": "C2/c", "share_of_atoms": 0.409, "formation_energy_eV_per_atom": -2.219, "structure_is_from": "the Materials Project"}], "energy_above_that_mixture_meV_per_atom": -12}, "measured": ["Measured on Zn2P2O7 (α, C2/c): density 4.13 g/cm³ (single crystal, X-ray density, X-ray diffraction).", "Measured on Zn2P2O7 (α, C2/c): density 4.1 g/cm³ (directly measured density).", "Measured on Zn2P2O7 (C2/c): formation enthalpy -600 kcal/mol (single crystal, 298.15 K).", "Measured on Zn2P2O7 (C2/c): formation enthalpy -2.365 eV/atom (single crystal, 298.15 K).", "Measured on Zn2P2O7 (C2/c): volume 11.02 Å³/atom (350 K, diffraction)."], "structure": {"cell": {"a": 4.561, "b": 5.083, "c": 5.598, "alpha": 101.76, "beta": 100.49, "gamma": 100.63}, "sites": [["Zn", "2i", 0.4721, 0.3421, 0.7135], ["P", "2i", 0.0904, 0.7914, 0.7905], ["O", "1a", 0, 0, 0], ["O", "2i", 0.2148, 0.3868, 0.3752], ["O", "2i", 0.2735, 0.617, 0.9221], ["O", "2i", 0.2755, 0.9559, 0.6505]], "relaxed_in": "r²SCAN", "before_relaxation": {"source": "a calculated one from the Open Quantum Materials Database", "space_group": "P1", "cell": {"a": 4.488, "b": 5.215, "c": 5.386, "alpha": 103.33, "beta": 98.62, "gamma": 99}, "sites": [["Zn", "1a", 0, 0, 0], ["Zn", "1a", 0.0216, 0.3664, 0.6011], ["P", "1a", 0.4228, 0.8998, 0.5098], ["P", "1a", 0.608, 0.4672, 0.0775], ["O", "1a", 0.2358, 0.0685, 0.375], ["O", "1a", 0.2406, 0.7423, 0.6617], ["O", "1a", 0.2999, 0.2962, 0.919], ["O", "1a", 0.5202, 0.6985, 0.2823], ["O", "1a", 0.7293, 0.0653, 0.6777], ["O", "1a", 0.7908, 0.3053, 0.2244], ["O", "1a", 0.7963, 0.6113, 0.9173]]}}, "notes_on_the_results": {"notes": ["DFT reaches this structure both by itself and after a learned potential has taken the relaxation's first steps. No distortion of lower symmetry was looked for, except any that an order of spins or orbitals brings, so the crystal may be unstable against one.", "The crystal's relaxation began in space group P1 with 11 atoms in the primitive cell, and ended within 0.03 Å of the higher symmetry of space group P-1.", "Through its 5 O, Zn shares edges with 2 Zn, and corners with 5 P. Through its 4 O, P shares corners with 5 Zn and 1 P (P–O–P 180°).", "The crystal lies 8 meV per atom above another structure of this formula, one from the Materials Project in space group Pbcm. That structure has a formation energy of −2.188 eV per atom and 12.3 Å³ per atom, and is listed with 88 atoms in its primitive cell. On its own mesh of k-points, that structure's gap is 4.6 eV in r²SCAN.", "Another structure of this formula, a measured one (COD 2310787) in space group C2/c, lies 5 meV per atom below the crystal, which counts as a tie, and has nearly the same volume.", "No moments survive from a start with parallel spins.", "The band gap is indirect, from the zone-boundary point k = (0.5, 0, 0) to Γ. The least direct gap lies at Γ. Here k is in the reciprocal axes of the conventional cell."]}, "run_times": {"relaxation_and_ground_state": ["The learned potential PET-MAD, first guess at the structure, which DFT may not use (11 atoms): 15 s on 4 vCPUs (AMD EPYC).", "r²SCAN single point, 2 runs (11 atoms, spin-polarised): 22 s (80 k-points) and 23 s (96 k-points) on 4 vCPUs (AMD EPYC).", "r²SCAN relaxation, 3 runs (11 atoms): from 10 s (60 k-points, 7 steps) to 17 s (336 k-points, 2 steps) on 16 vCPUs (AMD EPYC), summing to 40 s.", "r²SCAN single point with band energies (11 atoms, 80 k-points, bands at 250 k-points): 11 s on 16 vCPUs (AMD EPYC).", "r²SCAN single point with band energies (11 atoms, 80 k-points, bands at 29 k-points): 15 s on 4 vCPUs (AMD EPYC).", "Together these used 19 vCPU-minutes."]}}